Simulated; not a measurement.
{"series": "Responses to fields and strains: Hf0.5Zr0.5O2 with 2n Sc on cation sites and n anion vacancies, in a cell of 32 formula units, as a (111) film at +2% strain", "what_changes": "the number n", "about": "These values are gathered from the members' own records, and the series may have further members that aren't given here. A pair of members is compared in the methods that have both. The methods disagree on it if two put it in opposite orders, each by more than any stated margin, and it's otherwise too close to tell if one is within that margin. Signs are counted likewise. A percentage is null where the mean size is within the margin. Agreement between methods doesn't show that they're right.", "quantities": [{"quantity": "the polar phase's static permittivity normal to the film", "methods_and_checks": ["DFT, for one domain at 0 K, from structures that the learned potential PET-MAD proposed. Each functional has its own relaxations. Against measurements, the static permittivity of stress-free cells in r²SCAN+rVV10 had errors of −31 to +145% (8 values) in HfO2 and its alloys and −11 to +27% (6 values) in ZrO2 and its alloys."], "members": [{"member": "n = 0 (Hf16Zr16O64)", "r²SCAN+rVV10": 23.8, "r²SCAN": 24.7, "PBEsol": 25.2, "LDA": 23.6}, {"member": "n = 1 (Hf15Zr15Sc2O63)", "r²SCAN+rVV10": 24.1, "r²SCAN": 24.9, "PBEsol": 25.6, "LDA": 24.3}, {"member": "n = 2 (Hf14Zr14Sc4O62)", "note": "In every method the polar cell lies 32 to 33% of the way from the pure phase to the tetragonal phase, so its piezoelectric constants can be far from an undistorted one's.", "r²SCAN+rVV10": 29.2, "r²SCAN": 28.1, "PBEsol": 30.1}], "agreement": {"margin": 0.3, "all methods": {"on_each_member's_sign": {"agree": 3, "disagree": 0}, "on_each_pair's_order": {"agree": 2, "disagree": 0, "too_close_to_tell": 1}}, "r²SCAN against r²SCAN+rVV10": {"on_each_member's_sign": {"agree": 3, "disagree": 0}, "on_each_pair's_order": {"agree": 2, "disagree": 0, "too_close_to_tell": 1}, "mean_difference": 0.2, "mean_absolute_difference_as_percent_of_the_mean_size": 3.6, "mean_absolute_difference_in_changes_between_members_as_percent_of_their_mean_size": 37.0}, "PBEsol against r²SCAN+rVV10": {"on_each_member's_sign": {"agree": 3, "disagree": 0}, "on_each_pair's_order": {"agree": 2, "disagree": 0, "too_close_to_tell": 1}, "mean_difference": 1.27, "mean_absolute_difference_as_percent_of_the_mean_size": 4.9, "mean_absolute_difference_in_changes_between_members_as_percent_of_their_mean_size": 11.1}, "LDA against r²SCAN+rVV10": {"on_each_member's_sign": {"agree": 2, "disagree": 0}, "on_each_pair's_order": {"agree": 0, "disagree": 0, "too_close_to_tell": 1}, "mean_difference": 0.0, "mean_absolute_difference_as_percent_of_the_mean_size": 0.8, "mean_absolute_difference_in_changes_between_members_as_percent_of_their_mean_size": 133.3}}}, {"quantity": "the polar phase's e33, in C/m²", "methods_and_checks": ["DFT, for one domain at 0 K, from structures that the learned potential PET-MAD proposed. Each functional has its own relaxations. Signs are for an axis along the polarisation, as counted from the fluorite structure. This quantity wasn't checked against measurements in HfO2 or ZrO2."], "members": [{"member": "n = 0 (Hf16Zr16O64)", "r²SCAN+rVV10": -1.49, "r²SCAN": -1.49, "PBEsol": -1.42, "LDA": -1.47}, {"member": "n = 1 (Hf15Zr15Sc2O63)", "r²SCAN+rVV10": -1.22, "r²SCAN": -1.26, "PBEsol": -1.19, "LDA": -1.2}, {"member": "n = 2 (Hf14Zr14Sc4O62)", "note": "In every method the polar cell lies 32 to 33% of the way from the pure phase to the tetragonal phase, so its piezoelectric constants can be far from an undistorted one's.", "r²SCAN": -1.24, "PBEsol": -0.55}]}, {"quantity": "the polar phase's d33 with its plane clamped, in pm/V", "methods_and_checks": ["DFT, for one domain at 0 K, from structures that the learned potential PET-MAD proposed. Each functional has its own relaxations. Signs are for an axis along the polarisation, as counted from the fluorite structure. This quantity wasn't checked against measurements in HfO2 or ZrO2."], "members": [{"member": "n = 0 (Hf16Zr16O64)", "r²SCAN+rVV10": -1.32, "r²SCAN": -1.55, "PBEsol": -1.1, "LDA": -0.76}, {"member": "n = 1 (Hf15Zr15Sc2O63)", "r²SCAN+rVV10": 0.24, "r²SCAN": 0.2, "PBEsol": 0.53, "LDA": 0.88}, {"member": "n = 2 (Hf14Zr14Sc4O62)", "note": "In every method the polar cell lies 32 to 33% of the way from the pure phase to the tetragonal phase, so its piezoelectric constants can be far from an undistorted one's.", "r²SCAN": 4.97, "PBEsol": 8.03}]}, {"quantity": "the monoclinic phase's static permittivity normal to the film, with its long axis (when stress-free) at about 55° to the film's normal, its twofold axis at about 55° to the film's normal and the normal within its obtuse angle", "methods_and_checks": ["DFT, for one domain at 0 K, from structures that the learned potential PET-MAD proposed. Each functional has its own relaxations. Against measurements, the static permittivity of stress-free cells in r²SCAN+rVV10 had errors of −31 to +145% (8 values) in HfO2 and its alloys and −11 to +27% (6 values) in ZrO2 and its alloys."], "members": [{"member": "n = 0 (Hf16Zr16O64)", "r²SCAN+rVV10": 20.5, "r²SCAN": 20.9, "PBEsol": 21.3, "LDA": 20.2}, {"member": "n = 1 (Hf15Zr15Sc2O63)", "r²SCAN+rVV10": 19.8, "r²SCAN": 20.2, "PBEsol": 20.6, "LDA": 19.6}, {"member": "n = 2 (Hf14Zr14Sc4O62)", "r²SCAN+rVV10": 20.3, "r²SCAN": 20.6, "PBEsol": 21.1, "LDA": 20.1}], "agreement": {"margin": 0.2, "all methods": {"on_each_member's_sign": {"agree": 3, "disagree": 0}, "on_each_pair's_order": {"agree": 2, "disagree": 0, "too_close_to_tell": 1}}, "r²SCAN against r²SCAN+rVV10": {"on_each_member's_sign": {"agree": 3, "disagree": 0}, "on_each_pair's_order": {"agree": 2, "disagree": 0, "too_close_to_tell": 1}, "mean_difference": 0.367, "mean_absolute_difference_as_percent_of_the_mean_size": 1.8, "mean_absolute_difference_in_changes_between_members_as_percent_of_their_mean_size": 14.3}, "PBEsol against r²SCAN+rVV10": {"on_each_member's_sign": {"agree": 3, "disagree": 0}, "on_each_pair's_order": {"agree": 2, "disagree": 0, "too_close_to_tell": 1}, "mean_difference": 0.8, "mean_absolute_difference_as_percent_of_the_mean_size": 4.0, "mean_absolute_difference_in_changes_between_members_as_percent_of_their_mean_size": 0.0}, "LDA against r²SCAN+rVV10": {"on_each_member's_sign": {"agree": 3, "disagree": 0}, "on_each_pair's_order": {"agree": 2, "disagree": 0, "too_close_to_tell": 1}, "mean_difference": -0.233, "mean_absolute_difference_as_percent_of_the_mean_size": 1.2, "mean_absolute_difference_in_changes_between_members_as_percent_of_their_mean_size": 14.3}}}, {"quantity": "the tetragonal phase's static permittivity normal to the film, with its fourfold axis at about 55° to the film's normal", "methods_and_checks": ["DFT, for one domain at 0 K, from structures that the learned potential PET-MAD proposed. Each functional has its own relaxations. Against measurements, the static permittivity of stress-free cells in r²SCAN+rVV10 had errors of −31 to +145% (8 values) in HfO2 and its alloys and −11 to +27% (6 values) in ZrO2 and its alloys."], "members": [{"member": "n = 1 (Hf15Zr15Sc2O63)", "note": "In every method the tetragonal cell has distorted with the cell's own period, and only 46 to 50% of the Hf and Zr that could have eight bonds keep them. That can halve its permittivity.", "r²SCAN+rVV10": 25.7, "r²SCAN": 26.4, "PBEsol": 27.2, "LDA": 25.4}, {"member": "n = 2 (Hf14Zr14Sc4O62)", "note": "In every method the tetragonal cell has distorted with the cell's own period, and only 33 to 43% of the Hf and Zr that could have eight bonds keep them. That can halve its permittivity.", "r²SCAN+rVV10": 26.7, "r²SCAN": 26.3, "PBEsol": 27.2, "LDA": 25.2}], "agreement": {"margin": 0.3, "all methods": {"on_each_member's_sign": {"agree": 2, "disagree": 0}, "on_each_pair's_order": {"agree": 0, "disagree": 0, "too_close_to_tell": 1}}, "r²SCAN against r²SCAN+rVV10": {"on_each_member's_sign": {"agree": 2, "disagree": 0}, "on_each_pair's_order": {"agree": 0, "disagree": 0, "too_close_to_tell": 1}, "mean_difference": 0.15, "mean_absolute_difference_as_percent_of_the_mean_size": 2.1, "mean_absolute_difference_in_changes_between_members_as_percent_of_their_mean_size": 110.0}, "PBEsol against r²SCAN+rVV10": {"on_each_member's_sign": {"agree": 2, "disagree": 0}, "on_each_pair's_order": {"agree": 0, "disagree": 0, "too_close_to_tell": 1}, "mean_difference": 1.0, "mean_absolute_difference_as_percent_of_the_mean_size": 3.8, "mean_absolute_difference_in_changes_between_members_as_percent_of_their_mean_size": 100.0}, "LDA against r²SCAN+rVV10": {"on_each_member's_sign": {"agree": 2, "disagree": 0}, "on_each_pair's_order": {"agree": 0, "disagree": 0, "too_close_to_tell": 1}, "mean_difference": -0.9, "mean_absolute_difference_as_percent_of_the_mean_size": 3.4, "mean_absolute_difference_in_changes_between_members_as_percent_of_their_mean_size": 120.0}}}]}